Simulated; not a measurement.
{"material": "amorphous C₉₁H₉ at 3.464 g/cm³", "nominal_atomic_percent": {"C": 91.0, "H": 9.0}, "how_its_cells_were_made": "Learned potentials (NEPs) cooled 6 melts of about 110 atoms (starting temperature 4000 K) at 35 to 140 K/ps, at the stated density. Of several coolings of each, the amorphous one of lowest energy was annealed by the learned potential PET-MAD. The amorphous ones were 6 from NEP89. VASP, in r²SCAN+rVV10 without spin, then relaxed each glass's atoms at 0 K. Springs hindered gas molecules from forming while it was hot. The density is an input. So fast a quench leaves far more dangling bonds than a real film has, and the composition may really crystallise or unmix.", "cells": 6, "density": {"method": "It's an input.", "g_per_cm3": 3.46}, "pressure": {"method": "The static pressure at that density, in r²SCAN+rVV10 by our DFT code.", "known_error": "It was within 1.5 GPa of VASP's in 19 films. It depends on the quench, and isn't a prediction of a deposited film's stress.", "caution": "Some of these results are doubtful; see the notes after them.", "gpa": 42.5, "notes_on_the_results": {"caution": ["At this density the quenched network is strongly compressed, so the values below aren't those of a film that is free of stress."]}}, "thermal_conductivity": {"method": "Calculated by the harmonic theory of Allen and Feldman, in r²SCAN+rVV10 without spin, by our plane-wave PAW DFT code. That relaxed each cell's atoms again at its volume, to 0.003 eV/Å, and found its force constants by perturbation theory, at 500 eV and the k-point (¼, ¼, ¼). They were interpolated to 4×4×4 wavevectors, with the long-ranged forces of the Born charges. Those forces are left out in cells 1, 4, 5 and 6, where the filled and empty levels at that k-point, which may be a defect's, lie within 0.5 eV, and the levels there are smeared by 0.05 eV. A mode's diffusivity sums its couplings to the others by the heat flux, and we gave that sum's delta function a Gaussian's standard deviation of 3.1 to 3.4 meV, which is four spacings of the lower half of the modes. The modes have Bose–Einstein statistics, and the structure is frozen at every temperature. Anharmonicity, the long free paths of sound waves, any electrons' heat and a film's interfaces are left out.", "known_error": "It failed its check, and can read far too low. For 17 films of silicon nitride, silicon and carbon at room temperature, it gave a median 0.7 of the measured value, and 0.4 to 1.0 for eight in ten. It told them apart no better than one constant does. Hydrogenated silicon came out at a third of the measured value, and a bulk diamond-like carbon at under a tenth. Three carbon films read 0.8 to 1.5 at room temperature, and 0.4 to 0.9 at 100 K.", "numerical_tests": "In tests on ten networks' cells, more k-points moved the value at 300 K by 1% or less, and the Born charges' forces by up to 3%. Twice the atoms raised silicon's by 11%. VASP's force constants, with our own sum, agreed within about 1% in one cell.", "cautions": ["Some of these results are doubtful; see the notes after them."], "at_300_k_w_per_m_k": 2.61, "its_standard_error_over_the_cells": 0.06, "by_cell_at_300_k_w_per_m_k": {"1": 2.63, "2": 2.52, "3": 2.74, "4": 2.74, "5": 2.39, "6": 2.62}, "thermal_diffusivity_at_300_k_mm2_per_s": 1.36, "by_temperature_w_per_m_k": {"100 K": 0.475, "150 K": 0.999, "200 K": 1.57, "250 K": 2.12, "300 K": 2.61, "400 K": 3.39, "500 K": 3.92, "600 K": 4.29}, "notes_on_the_results": {"cautions": ["In every cell, halving or doubling the Gaussian changes the value at 300 K by 17 to 28%.", "In every cell, halving or doubling the Gaussian changes the value at 100 K by 54 to 67%."]}}, "minimum_thermal_conductivity": {"method": "Cahill and Pohl's formula, for comparison, with the speeds of sound from Voigt's averages of VASP's r²SCAN+rVV10 elastic constants. For those a learned potential proposed how the ions follow a strain.", "known_error": "For 17 films, the value at 300 K was a median 0.75 of the measured one, and 0.55 to 1.5 for eight in ten. It told them apart no better than one constant does.", "longitudinal_and_transverse_speeds_km_per_s": [17.4, 11.0], "at_300_k_w_per_m_k": 1.8, "at_high_temperature_w_per_m_k": 7.2}, "thermodynamics": {"method": "Our harmonic sums over the same r²SCAN+rVV10 modes of our DFT code, at constant volume.", "known_error": "They weren't checked against measurements. They leave out anharmonicity, expansion, the glass transition and the configurational entropy.", "heat_capacity_j_per_g_k": {"100 K": 0.0329, "150 K": 0.111, "200 K": 0.234, "250 K": 0.386, "300 K": 0.553, "400 K": 0.88, "500 K": 1.16, "600 K": 1.37}, "vibrational_entropy_at_300_k_j_per_k_and_mole_of_atoms": 2.61, "zero_point_energy_mev_per_atom": 201.0}, "vibrations": {"method": "Our sums over the same harmonic r²SCAN+rVV10 modes and Allen–Feldman diffusivities of our DFT code, with the cells pooled. A participation ratio is 1 where all atoms share a mode's energy equally.", "known_error": "They weren't checked against measurements. In four cells of various glasses, VASP's wavenumbers agreed within about 5 cm⁻¹ (root mean square). So small a cell describes the lowest band poorly, and overstates a localised mode's participation ratio.", "columns": ["per cent of the modes", "their mean diffusivity in mm²/s", "per cent of the conductivity at 300 K", "their mean participation ratio at Γ", "per cent of the infrared intensity at Γ, by the Born charges of cells 2 and 3"], "by_wavenumber_per_cm": {"0 to 200": [0.4, 9.091, 10.6, 0.04, 0.0], "200 to 400": [3.2, 3.564, 28.4, 0.45, 0.9], "400 to 600": [10.1, 1.378, 26.4, 0.49, 7.0], "600 to 800": [15.1, 1.038, 20.0, 0.53, 12.0], "800 to 1000": [15.4, 0.836, 10.2, 0.5, 12.5], "1000 to 1200": [18.3, 0.418, 3.4, 0.44, 14.4], "1200 to 1400": [22.4, 0.178, 1.0, 0.36, 17.9], "1400 to 1600": [10.1, 0.051, 0.1, 0.14, 9.9], "1600 to 1800": [1.6, 0.009, 0.0, 0.04, 2.2], "1800 to 2000": [0.4, 0.0, 0.0, 0.02, 0.4], "2600 to 2800": [0.1, 0.0, 0.0, 0.01, 0.0], "2800 to 3000": [0.1, 0.0, 0.0, 0.01, 0.0], "3000 to 3200": [0.7, 0.0, 0.0, 0.01, 6.7], "3200 to 3400": [1.4, 0.0, 0.0, 0.01, 11.7], "3400 to 3600": [0.7, 0.0, 0.0, 0.01, 4.2], "3600 to 3800": [0.2, 0.0, 0.0, 0.01, 0.2], "3800 to 4000": [0.1, 0.0, 0.0, 0.01, 0.0]}}, "run_times": ["r²SCAN+rVV10 relaxation, perturbation theory and Allen–Feldman sums in our DFT code, 4 runs (108 to 110 atoms): 254 to 304 s each on 16 vCPUs (AMD EPYC).", "r²SCAN+rVV10 relaxation, perturbation theory with a field and Allen–Feldman sums in our DFT code, 2 runs (109 to 110 atoms): 381 to 393 s each on 16 vCPUs (AMD EPYC)."]}